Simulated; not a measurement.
{"formula": "MnAu3Ga", "space_group": "Cmcm", "property": "Mössbauer parameters", "of": {"nucleus": "197Au"}, "method": {"name": "r²SCAN", "program": "dft", "known_error": "Those of linear gold(I) were 11 to 38% too small, and those of square-planar gold(III) up to 1.9 mm/s off, most of all where the measured one is near zero. These runs use the DFT code's usual PAW data, as the ground state did."}, "notes": ["The hyperfine field rests on the calculated magnetic order, leaves out its orbital and dipolar parts, which can be as large, and isn't given as a value. It has hardly been tested at this nucleus, and may be several times off.", "Spin–orbit coupling is left out, which can move the gradients at and beside Au. In our tests it moved some heavy elements' by next to nothing, and Bi's in Bi₂Se₃ by over half.", "The gradients are those of the magnetic state, whose order, uneven filling of the orbitals or slight distortion can give a site a gradient or an asymmetry that the structure's symmetry forbids.", "The line was fitted to shifts from −1.47 to +2.45 mm/s, so one outside that range may be further off.", "The remaining notes are on the crystal's structure and ground state.", "r²SCAN can give a metal moments that are too large, or that the real one lacks, and can choose the wrong order."], "structure": {"cell": {"a": 4.826, "b": 14.362, "c": 4.82}, "sites": [["Mn", "4c", 0, 0.1495, 0.25], ["Au", "4c", 0, 0.5557, 0.25], ["Au", "4c", 0, 0.7502, 0.25], ["Au", "4c", 0, 0.9457, 0.25], ["Ga", "4c", 0, 0.354, 0.25]], "relaxed_in": "r²SCAN", "starting_structure": "a calculated one from the Alexandria database"}, "values": {"sites": {"Au1": {"isomer_shift_mm_per_s": null, "quadrupole_splitting_mm_per_s": -1.18, "Vzz_1e21_V_per_m2": -11.1, "asymmetry": 0.16, "Vzz_axis": "along b (along its bonds to Au and Ga)", "contact_hyperfine_field_T": null}, "Au2": {"isomer_shift_mm_per_s": null, "quadrupole_splitting_mm_per_s": -2.17, "Vzz_1e21_V_per_m2": -20.4, "asymmetry": 0.03, "Vzz_axis": "along b (towards a neighbouring Au)", "contact_hyperfine_field_T": null}, "Au3": {"isomer_shift_mm_per_s": null, "quadrupole_splitting_mm_per_s": -1.5, "Vzz_1e21_V_per_m2": -14.0, "asymmetry": 0.27, "Vzz_axis": "along b (along its bonds to Au and Mn)", "contact_hyperfine_field_T": null}}}, "ground_state": {"method": "r²SCAN", "program": "dft", "energy_above_hull_meV_per_atom": 56, "magnetic_order": "antiferromagnetic"}, "notes_on_the_results": {"notes": ["The parameters are for atoms at rest. Velocities are for the γ ray of 77.3 keV. The splitting has the sign of eQVzz, for the ground level's tabulated quadrupole moment Q of +547 mb (Stone, IAEA, INDC(NDS)-0833, 2021). A site's number counts its element's sites in the structure's order.", "At Au1 the isomer shift comes out as +1.35 mm/s.", "At Au1 the calculation gives a contact hyperfine field of size 76.9 T.", "At Au2 the isomer shift comes out as +2.64 mm/s.", "At Au2 the calculation gives a contact hyperfine field of size 7.0 T.", "At Au3 the isomer shift comes out as +1.77 mm/s.", "At Au3 the calculation gives a contact hyperfine field of size 121.5 T.", "By Löwdin's projections in the DFT code, Au1's d orbitals hold 9.68 electrons, and dxy + dx²−y² − (dxz + dyz)/2 − dz² is +0.02, with z along the axis of Vzz; Au2's d orbitals hold 9.66 electrons, and dxy + dx²−y² − (dxz + dyz)/2 − dz² is +0.02, with z along the axis of Vzz; Au3's d orbitals hold 9.69 electrons, and dxy + dx²−y² − (dxz + dyz)/2 − dz² is +0.01, with z along the axis of Vzz. These counts move charge from anions to cations, so they compare only between sites with like neighbours, and to about 0.03 electron. A positive imbalance makes Vzz more positive, but uneven p orbitals, which aren't counted, often outweigh it.", "The isomer shift is against a source in Pt, from the density at the nucleus by a straight line that is fitted to the measured shifts of 12 sites. It misses those by nearly a fifth of their range, so the shift isn't given as a value."]}, "run_times": {"this_property": ["r²SCAN single point with electric field gradients (20 atoms, 616 k-points, spin-polarised): 61 s on 16 vCPUs (AMD EPYC).", "r²SCAN single point with electric field gradients on a coarser k-mesh as a check (20 atoms, 270 k-points, spin-polarised): 57 s on 16 vCPUs (Intel Xeon).", "r²SCAN single point (20 atoms, 270 k-points, spin-polarised): 67 s on 16 vCPUs (Intel Xeon).", "Together these used 49 vCPU-minutes."]}}